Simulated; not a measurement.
{"formula": "Bi1.75As0.25S3", "space_group": "Pnma", "property": "random alloy", "of": {"alloy": "(Bi1-xAsx)2S3", "x": 0.125}, "method": {"name": "r²SCAN+rVV10 on a special quasirandom cell of 120 atoms, at 0 K and without the entropy of mixing; the gap is HSE06's without spin–orbit coupling, self-consistent on one k-point, plus what a dense mesh adds in the end members, and with degenerate band edges averaged", "program": "The DFT code, and icet 4.0 for the arrangement", "known_error": "In our tests on 56 compounds of Tl, Pb or Bi, HSE06 without spin–orbit coupling missed the measured gap by 0.5 eV on average, and was usually too wide."}, "notes": ["A point with no name holds a band edge of an end member, and in the alloy may lie on a valley's slope.", "As is spread evenly over 2 kinds of site, though real atoms may prefer one.", "The formation energy is relative to rhombohedral Bi, grey As and orthorhombic S₈.", "Coordinates of k are in the reciprocal axes of the conventional cell."], "structure": {"cell": {"a": 11.369, "b": 3.942, "c": 11.111}, "sites": [[{"Bi": 0.875, "As": 0.125}, "4c", 0.0191, 0.25, 0.1739], [{"Bi": 0.875, "As": 0.125}, "4c", 0.3428, 0.25, 0.965], ["S", "4c", 0.0486, 0.25, 0.6291], ["S", "4c", 0.2127, 0.25, 0.3071], ["S", "4c", 0.3766, 0.25, 0.5578]], "relaxed_in": "r²SCAN+rVV10", "starting_structure": "one between the relaxed Bi2S3 and As2S3, both begun in the structure of Bi2S3, which is a measured one from the Crystallography Open Database"}, "values": {"band_gap_eV": 2.05, "band_gap_with_spin_orbit_eV": 1.61, "gap_type": "indirect", "valence_top_at": "near k = (0.33, 0, 0)", "conduction_bottom_at": "Γ", "least_direct_gap_eV": 2.22, "gaps_to_the_conduction_edge_at_other_points_eV": {"near k = (0, 0.26, 0)": 2.2, "zone-boundary point k = (0.5, 0, 0.5)": 2.25}, "bowing_at_this_x_eV": null, "end_members_gaps_in_this_structure_eV": {"Bi2S3": 1.98}, "mixing_energy_meV_per_atom": 1.0, "interaction_parameter_eV_per_shared_site": 0.023, "formation_energy_eV_per_atom": -0.412, "density_g_per_cm3": 6.41, "volume_Å3_per_atom": 24.9, "volume_above_vegards_law_percent": 0.8}, "ground_state": {"method": "r²SCAN+rVV10", "program": "dft", "energy_above_hull_meV_per_atom": 7}, "notes_on_the_results": {"notes": ["The gap with spin–orbit coupling is HSE06's, less the 0.44 eV that the coupling takes from r²SCAN+rVV10's gap in this cell.", "The bowing has no value, since the end members' structures differ too much. Taken as they stand, the gaps would give −0.43 eV.", "That figure is of the gap from near k = (0.33, 0, 0) to Γ, which is 1.98 eV in Bi2S3 and 2.14 in As2S3.", "In the form that it relaxes to, As2S3 has a gap of 1.80 eV.", "As2S3 keeps this space group, but differs much from Bi2S3 in its atoms' places or its cell's shape, and the mixing energy and Vegard's law are taken from that form.", "By a learned potential, As2S3 would distort in this structure and gain 20 meV per atom. Its energy and volume leave that out, while the alloy's cell was free to distort, so the mixing energy may be too low, and the departure from Vegard's law may be the distortion's.", "Among measured and predicted phases the hull is of Bi2S3 (Pnma) and As2S3 (P2_1/c), and lies 6 meV per atom below those end members.", "The structure is the supercell's average, in Bi2S3's symmetry, and the atoms lie up to 0.43 Å from its sites. A learned potential took the relaxation's first steps, and DFT finished it."]}, "run_times": {"this_property": ["r²SCAN+rVV10 single point, 2 runs (20 atoms): 8 s (12 k-points) and 31 s (20 k-points, spin-polarised) on 4 vCPUs.", "r²SCAN+rVV10 relaxation (20 atoms, 20 k-points, 7 steps): 17 s on 4 vCPUs (AMD EPYC 9R45).", "r²SCAN+rVV10 relaxation (20 atoms, 90 k-points, 2 steps): 17 s on 16 vCPUs (AMD EPYC).", "r²SCAN+rVV10 single point with band energies, 3 runs (20 atoms, 20 k-points): from 5 s (bands at 22 k-points) to 8 s (bands at 59 k-points) on 16 vCPUs (AMD EPYC), summing to 20 s.", "r²SCAN+rVV10 single point with band energies, 2 runs (20 atoms, 20 k-points, bands at 10 k-points): 9 to 11 s each on 4 vCPUs (AMD EPYC).", "r²SCAN+rVV10+SOC single point with band energies, 2 runs (20 atoms, 12 k-points): 13 s (bands at 16 k-points) and 18 s (with a search for the band edges over many further k-points) on 16 vCPUs (AMD EPYC).", "The learned potential PET-MAD, first guess at the structure, which DFT may not use (20 atoms): 13 s on 4 vCPUs (Intel Xeon).", "r²SCAN+rVV10 single point, 4 runs (20 atoms): from 42 s (24 k-points, spin-polarised) to 54 s (48 k-points) on 4 vCPUs (Intel Xeon), summing to 3.2 min.", "r²SCAN+rVV10 relaxation, 5 runs: from 5 s (20 atoms, 24 k-points, 2 steps) to 4.8 min (120 atoms, 2×2×2 k-mesh, 7 steps) on 16 vCPUs, summing to 5.5 min.", "r²SCAN+rVV10 relaxation (20 atoms, 12 k-points, 9 steps): 56 s on 4 vCPUs (Intel Xeon).", "r²SCAN+rVV10 single point with band energies, 4 runs: from 7 s (20 atoms, 24 k-points, bands at 15 k-points) to 2.8 min (120 atoms, 1 k-point, bands at 8 k-points) on 16 vCPUs (Intel Xeon), summing to 3.5 min.", "r²SCAN+rVV10 single point with band energies, 3 runs (20 atoms): from 13 s (6 k-points, bands at 5 k-points) to 30 s (24 k-points, bands at 10 k-points) on 4 vCPUs (Intel Xeon), summing to 57 s.", "The learned potential PET-MAD, relaxations of the shaken end members, with the choice of their supercell (120 atoms): 2.4 min on 4 vCPUs (Intel Xeon).", "HSE06 single point with band energies, 2 runs (20 atoms, bands at 5 k-points): 24 s (24 k-points) and 24 s (32 k-points) on 32 vCPUs (Intel Xeon).", "HSE06 single point with band energies, 2 runs (20 atoms, 6 k-points, bands at 5 k-points): 41 to 61 s each on 16 vCPUs (Intel Xeon).", "icet and the learned potential PET-MAD, search for a special quasirandom structure, and its relaxation to start DFT from (120 atoms): 60 s on 4 vCPUs (Intel Xeon).", "r²SCAN+rVV10+SOC single point with band energies, 3 runs: from 13 s (20 atoms, 6 k-points, bands at 5 k-points) to 3.0 min (120 atoms, 1 k-point, bands at 2 k-points) on 16 vCPUs (Intel Xeon), summing to 3.5 min.", "HSE06 single point with unfolded bands (120 atoms, 1 k-point, bands at 5 k-points): 57 min on 32 vCPUs (Intel Xeon).", "Together these used 36 vCPU-hours.", "Of these, the runs added for a random alloy's supercell (methods run: r²SCAN+rVV10, a learned potential, HSE06, r²SCAN+rVV10+SOC) used 36 vCPU-hours.", "A calculation may also rest on runs that weren't added for it.", "Its runs, timed or not, include those on its pure end members."]}}